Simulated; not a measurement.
{"material": "amorphous SiO₂/largely crystalline HfO₂ with an oxide layer of 75% Dy and 25% Ba", "family": "dipole layers between amorphous silica and largely crystalline hafnia", "design": {"dopant": "Dy", "codopant": "Ba", "share": 25}, "added_cations_1e14_per_cm2": {"Ba": 1.81, "Dy": 5.44}, "method": "Learned potentials made this structure. NEP89 quenched the two films, and PET-MAD relaxed them, and then, with every mass set to 25 u, melted the middle of the stack at 5000 K, held it at 3200 K for 4.5 ps, cooled it to 1400 K in 9 ps and then to 100 K, and relaxed it. r²SCAN in our DFT code at 500 eV (PAW, Γ point, dipole correction) then relaxed it for up to 12 steps, towards 0.12 eV/Å. Atoms tagged 0 stayed where the potentials put them, and those tagged 2 moved as one body. The undoped stacks' and crystalline oxides' values were calculated beforehand in our DFT code, with the same PAW files. A threshold shift is the vacuum step of a blank, which is the same stack with a layer of HfO₂, less this stack's. The learned potential is poor for open 4f shells, so it melted Y in place of Dy, and only the DFT relaxation tells the two apart. There Dy is trivalent, with its 4f electrons held in the core, so their levels are left out of the gap.", "check_against_measurements": "This method missed its check: for six elements, differences between mean shifts were 0.32 V off, where 0.25 was allowed and predicting no change gives 0.44. That supports a large change's direction, and not its size. The other quantities are unchecked. No measured shift was compared for Ba. Measured with Dy alone, in other stacks: about −0.25 V from a 1 nm cap, of which an unknown share reached the interface (Van Elshocht et al., Journal of Vacuum Science and Technology B 27, 209, 2009).", "limits": "There is no silicon channel, gate metal or fixed charge, and the layer was put at the interface by hand. The potentials have no explicit long-range electrostatics. PET-MAD's energies favour large dipoles more than r²SCAN's do, so it probably exaggerates differences between layers. The slab's free faces can set its gap. The melt's height is fixed by an assumed volume for each oxide, which the added thickness mostly repeats.", "note": "This is one small glass. Its step scatters from glass to glass by 0.6 to 1.2 V, depending on the layer, so only the mean of many is a prediction. A state's shares are as our DFT code divides it among the atoms, and another division would give other shares.", "caution": "Some of these results are doubtful; see the notes after them.", "zero_of_the_shifts": "The blank only adds HfO₂ to HfO₂, which should shift nothing, yet its vacuum step lies 0.26 ± 0.05 V from that of the stack with no layer, for an unknown cause. So the zero of these shifts is unsure by about that much, and those from the blank were mostly more negative than the measured ones.", "threshold_shift_of_all_cells_V": {"mean": -0.667, "standard_error": 0.075, "cells": 128, "mean_from_the_stack_with_no_layer": -0.402}, "r2SCAN": {"vacuum_step_hafnia_less_silica_eV": -1.103, "slab_gap_eV": 4.229, "highest_filled_state_shares": {"O": 0.93, "Si": 0.0, "Hf": 0.04, "Ba": 0.0, "Dy": 0.02}, "lowest_empty_state_shares": {"O": 0.58, "Si": 0.05, "Hf": 0.18, "Ba": 0.07, "Dy": 0.13}, "threshold_shift_V": -0.505, "largest_force_left_eV_per_angstrom": 0.481, "dopants": {"Ba": {"effective_coordination_number": 5.21, "oxygen_bond_angstrom": 2.666, "share_of_its_oxygens_on_Si": 0.75, "share_of_its_oxygens_on_Hf": 0.25}, "Dy": {"effective_coordination_number": 5.14, "oxygen_bond_angstrom": 2.258, "share_of_its_oxygens_on_Si": 0.27, "share_of_its_oxygens_on_Hf": 0.68}}, "Si_O_Si_bridges": 44, "oxygens_on_one_Si": 8, "O_O_bonds": 0}, "structure_from_the_learned_potentials": {"cell_angstrom": [10.5, 10.5, 29.0], "elements": "O O O Si O Si O Si O O O Si Si O Si O Si O O Si O O O Si Si O O O Si Si O Si O Si O Si O Si O Si O O Si O Si O O O O Si O O O O O O O O O O Si O Si O Si O O O O O Si O Hf Hf O Hf O O O O O O Hf O Hf Hf O Hf O Hf O O O O O Hf Hf Hf O O Hf O Hf O O O O Hf Hf O O O Hf O O O Hf O O Hf O O O Hf O O O O O O Hf O Hf O O O Hf O O Hf O O Hf O O Ba O Dy O Dy Dy O Ba O O O Dy O O Dy Dy O O", "tags": "1110100110100011111010010000001110010101011001001011010100111100100011102221121221221211112211121112121211212121221211222122212121112122121212211111111111111111111", "positions_angstrom": [[2.573, 5.801, 9.923], [5.125, 0.828, 12.441], [4.652, 0.521, 9.837], [3.048, 6.274, 8.411], [5.553, 5.392, 9.609], [3.704, 4.766, 5.946], [3.866, 1.414, 7.457], [4.016, 10.471, 13.347], [0.434, 9.861, 12.18], [5.513, 8.206, 5.332], [6.498, 4.75, 12.064], [8.765, 9.824, 6.264], [5.03, 0.634, 8.273], [2.208, 0.648, 5.508], [1.794, 9.24, 11.502], [4.815, 9.414, 14.299], [5.664, 6.929, 9.022], [8.309, 9.116, 11.676], [8.922, 1.829, 9.609], [8.962, 6.721, 6.455], [3.127, 5.93, 12.667], [8.94, 5.704, 7.735], [10.147, 10.12, 5.42], [2.085, 6.148, 11.448], [7.987, 1.631, 8.251], [7.657, 6.452, 5.485], [0.04, 3.918, 8.892], [5.44, 9.821, 7.382], [5.764, 9.775, 5.775], [8.961, 4.293, 8.532], [3.1, 9.576, 12.354], [7.515, 7.626, 11.589], [0.972, 1.468, 8.922], [3.611, 1.467, 5.856], [2.461, 5.691, 5.343], [6.434, 4.323, 10.516], [8.666, 0.412, 7.454], [9.793, 2.477, 12.516], [1.766, 6.825, 7.59], [0.876, 10.355, 9.019], [6.324, 6.992, 7.529], [7.926, 4.37, 9.8], [4.673, 1.683, 11.018], [6.371, 1.542, 8.324], [6.106, 6.777, 5.923], [9.916, 6.208, 13.977], [8.414, 3.063, 7.602], [5.112, 5.533, 5.52], [2.018, 9.782, 9.995], [1.471, 6.856, 5.981], [6.604, 7.65, 10.186], [9.969, 9.982, 9.814], [4.819, 0.511, 5.18], [0.697, 5.301, 11.83], [8.879, 8.308, 6.86], [5.809, 2.801, 10.591], [3.632, 4.993, 7.567], [3.628, 3.132, 5.534], [1.544, 7.671, 11.444], [0.302, 2.593, 11.24], [9.539, 10.15, 11.384], [6.647, 7.575, 12.947], [1.202, 9.896, 5.926], [1.726, 8.403, 5.446], [9.722, 5.565, 12.498], [1.096, 9.805, 7.53], [4.09, 7.516, 8.61], [7.354, 10.024, 5.447], [8.736, 6.518, 11.598], [3.29, 2.316, 11.393], [10.466, 2.469, 9.663], [10.402, 6.494, 5.714], [4.154, 9.452, 23.386], [9.411, 9.447, 23.398], [5.3, 0.699, 23.82], [3.089, 9.473, 19.645], [1.761, 0.641, 20.141], [0.374, 2.447, 22.002], [10.207, 7.288, 16.621], [5.626, 5.951, 22.001], [5.297, 4.202, 23.816], [4.636, 6.024, 17.989], [4.15, 5.949, 23.386], [8.156, 2.448, 21.816], [5.729, 0.663, 18.51], [1.492, 0.699, 22.284], [9.636, 3.027, 18.35], [0.355, 7.583, 18.582], [4.511, 2.254, 18.023], [8.231, 6.094, 19.75], [0.377, 9.449, 22.003], [8.152, 5.951, 21.815], [1.865, 9.542, 17.958], [9.951, 5.658, 18.844], [1.879, 6.059, 18.027], [1.486, 7.698, 22.28], [6.892, 4.023, 13.926], [3.159, 2.407, 19.646], [6.925, 7.7, 20.072], [2.86, 0.704, 23.759], [0.431, 0.634, 18.31], [0.054, 7.694, 23.814], [3.265, 5.998, 19.569], [5.296, 7.7, 23.817], [7.25, 4.219, 20.029], [4.274, 4.186, 19.768], [8.115, 0.7, 23.777], [5.778, 7.739, 18.086], [4.151, 2.449, 23.388], [4.522, 9.591, 17.743], [2.899, 5.946, 21.797], [9.488, 0.768, 19.795], [1.488, 4.197, 22.281], [2.905, 9.46, 21.799], [1.76, 2.352, 18.192], [5.632, 9.452, 22.007], [8.26, 2.368, 19.648], [7.491, 2.228, 14.457], [2.857, 4.2, 23.755], [9.408, 2.445, 23.398], [0.372, 5.946, 21.998], [7.041, 9.513, 18.17], [8.111, 7.7, 23.772], [6.742, 4.2, 22.298], [0.053, 4.196, 23.816], [7.078, 2.196, 18.041], [2.904, 2.447, 21.798], [1.76, 4.209, 20.091], [2.857, 7.701, 23.749], [6.971, 0.706, 20.177], [8.39, 9.465, 19.691], [9.454, 7.723, 20.079], [9.406, 5.945, 23.397], [1.764, 7.745, 20.11], [8.11, 4.198, 23.772], [8.16, 9.457, 21.816], [0.779, 4.2, 18.243], [0.058, 0.696, 23.819], [4.279, 7.818, 19.668], [6.746, 0.7, 22.301], [8.055, 4.662, 15.41], [5.631, 2.45, 22.008], [6.741, 7.7, 22.298], [2.886, 7.607, 15.312], [0.053, 2.388, 13.903], [7.261, 10.256, 14.025], [3.133, 0.776, 14.432], [1.139, 6.283, 15.463], [6.19, 7.628, 16.033], [4.767, 6.96, 14.164], [3.144, 9.605, 16.021], [9.863, 9.341, 18.31], [2.604, 3.25, 13.484], [0.658, 4.266, 16.209], [10.25, 0.955, 16.532], [5.254, 4.799, 14.662], [5.729, 4.135, 18.134], [4.304, 0.611, 19.946], [8.982, 1.041, 12.148], [8.193, 6.682, 15.932], [9.431, 2.765, 15.795], [9.024, 3.996, 12.599], [7.31, 6.19, 17.949]]}, "structure_after_r2SCAN": {"cell_angstrom": [10.5, 10.5, 29.0], "elements": "O O O Si O Si O Si O O O Si Si O Si O Si O O Si O O O Si Si O O O Si Si O Si O Si O Si O Si O Si O O Si O Si O O O O Si O O O O O O O O O O Si O Si O Si O O O O O Si O Hf Hf O Hf O O O O O O Hf O Hf Hf O Hf O Hf O O O O O Hf Hf Hf O O Hf O Hf O O O O Hf Hf O O O Hf O O O Hf O O Hf O O O Hf O O O O O O Hf O Hf O O O Hf O O Hf O O Hf O O Ba O Dy O Dy Dy O Ba O O O Dy O O Dy Dy O O", "tags": "1110100110100011111010010000001110010101011001001011010100111100100011102221121221221211112211121112121211212121221211222122212121112122121212211111111111111111111", "positions_angstrom": [[2.636, 5.779, 9.924], [5.341, 0.832, 12.251], [4.62, 0.528, 9.811], [3.048, 6.274, 8.411], [5.55, 5.465, 9.605], [3.704, 4.766, 5.946], [3.866, 1.414, 7.457], [4.238, 10.461, 13.094], [0.523, 9.842, 12.136], [5.513, 8.206, 5.332], [6.398, 4.756, 12.028], [8.765, 9.824, 6.264], [5.03, 0.634, 8.273], [2.208, 0.648, 5.508], [1.876, 9.203, 11.444], [5.042, 9.397, 14.02], [5.649, 6.981, 8.997], [8.399, 9.092, 11.618], [8.946, 1.824, 9.591], [8.962, 6.721, 6.455], [2.732, 5.714, 12.8], [8.94, 5.704, 7.735], [10.147, 10.12, 5.42], [1.981, 6.052, 11.39], [7.987, 1.631, 8.251], [7.657, 6.452, 5.485], [0.04, 3.918, 8.892], [5.44, 9.821, 7.382], [5.764, 9.775, 5.775], [8.961, 4.293, 8.532], [3.23, 9.563, 12.205], [7.552, 7.661, 11.43], [1.018, 1.469, 8.871], [3.611, 1.467, 5.856], [2.461, 5.691, 5.343], [6.404, 4.359, 10.462], [8.666, 0.412, 7.454], [9.785, 2.474, 12.384], [1.766, 6.825, 7.59], [0.921, 10.362, 9.002], [6.324, 6.992, 7.529], [7.899, 4.369, 9.772], [4.71, 1.722, 10.953], [6.371, 1.542, 8.324], [6.106, 6.777, 5.923], [9.892, 6.236, 13.599], [8.414, 3.063, 7.602], [5.112, 5.533, 5.52], [2.06, 9.732, 9.934], [1.471, 6.856, 5.981], [6.57, 7.788, 10.102], [10.019, 9.994, 9.781], [4.819, 0.511, 5.18], [0.528, 5.27, 11.424], [8.879, 8.308, 6.86], [5.781, 2.855, 10.457], [3.632, 4.993, 7.567], [3.628, 3.132, 5.534], [1.606, 7.634, 11.468], [0.355, 2.543, 11.171], [9.616, 10.136, 11.348], [6.795, 7.499, 12.828], [1.202, 9.896, 5.926], [1.726, 8.403, 5.446], [9.622, 5.521, 12.17], [1.096, 9.805, 7.53], [4.09, 7.516, 8.61], [7.354, 10.024, 5.447], [8.675, 6.484, 11.259], [3.346, 2.296, 11.449], [10.495, 2.453, 9.607], [10.402, 6.494, 5.714], [4.584, 9.678, 22.795], [9.84, 9.673, 22.807], [5.73, 0.925, 23.229], [3.515, 9.684, 19.116], [2.192, 0.881, 19.57], [0.804, 2.673, 21.411], [10.577, 7.503, 16.019], [6.056, 6.177, 21.41], [5.726, 4.428, 23.224], [4.95, 6.362, 17.302], [4.58, 6.175, 22.795], [8.586, 2.673, 21.224], [6.119, 0.905, 17.894], [1.921, 0.925, 21.693], [10.09, 3.179, 17.91], [0.74, 7.803, 17.981], [4.915, 2.443, 17.339], [8.627, 6.271, 19.169], [0.807, 9.675, 21.412], [8.581, 6.177, 21.224], [2.191, 9.696, 17.526], [10.309, 5.842, 18.215], [2.245, 6.241, 17.436], [1.916, 7.924, 21.689], [6.95, 3.954, 13.805], [3.601, 2.66, 19.022], [7.334, 7.943, 19.491], [3.29, 0.93, 23.168], [0.807, 0.864, 17.86], [0.483, 7.92, 23.222], [3.645, 6.208, 18.954], [5.726, 7.926, 23.226], [7.708, 4.422, 19.512], [4.686, 4.428, 18.978], [8.544, 0.926, 23.186], [6.174, 7.964, 17.653], [4.581, 2.675, 22.797], [4.88, 9.766, 17.25], [3.329, 6.172, 21.206], [9.85, 0.964, 19.286], [1.917, 4.423, 21.69], [3.335, 9.686, 21.208], [2.194, 2.576, 17.584], [6.061, 9.678, 21.416], [8.603, 2.595, 19.099], [7.563, 2.203, 14.35], [3.286, 4.426, 23.164], [9.838, 2.671, 22.807], [0.801, 6.172, 21.407], [7.43, 9.76, 17.537], [8.541, 7.926, 23.181], [7.172, 4.426, 21.706], [0.483, 4.422, 23.225], [7.543, 2.422, 17.377], [3.334, 2.673, 21.206], [2.195, 4.434, 19.506], [3.287, 7.927, 23.158], [7.34, 0.943, 19.566], [8.776, 9.675, 19.096], [9.842, 7.92, 19.464], [9.835, 6.171, 22.806], [2.165, 7.934, 19.526], [8.54, 4.424, 23.18], [8.59, 9.683, 21.225], [1.186, 4.42, 17.664], [0.487, 0.922, 23.228], [4.693, 8.009, 19.174], [7.176, 0.926, 21.71], [8.117, 4.719, 15.203], [6.06, 2.675, 21.417], [7.171, 7.926, 21.707], [3.162, 7.668, 14.992], [0.034, 2.483, 13.759], [7.469, 10.168, 14.071], [3.384, 0.772, 14.199], [1.43, 6.376, 14.774], [6.623, 7.833, 15.574], [5.097, 7.022, 14.2], [3.345, 9.657, 15.671], [10.236, 9.566, 17.74], [2.552, 3.084, 13.644], [0.89, 4.442, 15.675], [10.635, 1.123, 16.087], [5.424, 4.679, 14.862], [6.015, 4.41, 17.114], [4.717, 0.869, 19.344], [9.03, 1.006, 12.088], [8.582, 6.782, 15.46], [9.488, 2.848, 15.656], [8.942, 3.96, 12.379], [7.616, 6.361, 17.443]]}, "notes_on_the_results": {"known_limit": "Where our DFT code holds a lanthanide's 4f shell in the core, it uses pslibrary's PAW files with an added f projector. That projector was set by agreement with VASP, so a repeat in VASP isn't wholly independent. "}, "run_times": ["melt and quench of 2 cells with the learned potential PET-MAD, 64 runs (163 atoms): 2,041 to 4,757 s each on 4 vCPUs (AMD EPYC, Intel Xeon).", "r²SCAN relaxation in our DFT code, 128 runs (163 atoms): 119 to 1,450 s each on 16 vCPUs (AMD EPYC, Intel Xeon).", "HSE06 single point in our DFT code, 4 runs (163 atoms): 458 to 1,595 s each on 16 vCPUs (AMD EPYC, Intel Xeon)."]}